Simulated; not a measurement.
{"formula": "AgBr", "space_group": "Fm-3m", "property": "the electronic and static permittivities, Born charges and optical vibrations at Γ", "method": {"name": "the dielectric response, starting from the crystal as relaxed in revPBE", "program": "our DFT code", "run_in": "revPBE", "as_run": ["Our DFT code calculated the response to a field and the vibrations at Γ by perturbation theory in revPBE, for the relaxed crystal."], "by_quantity": ["birefringence: revPBE, of the electrons alone, at long wavelengths; in size", "refractive index: revPBE, of the electrons alone, at long wavelengths"], "in_general": "Perturbation theory gives the electronic permittivity and, except in most magnets, the Born charges. Where it can't take the ground state's functional, another stands in. Harmonic vibrations give the ions' part. Against measurements, r²SCAN's electronic permittivity was typically 5% off (HSE06's 2%), at worst 31% high or 66% low, and the top frequency 3%. Across 120 crystals, r²SCAN's static permittivity was typically 4% off below 20, and 21% above. Our DFT code gives the electrons' response and force constants. A repeat uses VASP. Our own scripts take slopes where runs give only forces or Berry phases, impose symmetry and sum rules, find the modes, and apply Gonze and Lee's formulas."}, "notes": ["Our DFT code calculated the response to a field and the vibrations at Γ by perturbation theory in revPBE, for the relaxed crystal."], "values": {"electronic_permittivity": 5.54, "static_permittivity": 24.3, "refractive_index": 2.353, "birefringence": 0, "lowest_optical_vibration_at_Γ_in_cm⁻¹": 52, "highest_vibration_at_Γ_without_the_longitudinal_shift_in_cm⁻¹": 52, "highest_vibration_at_Γ_with_the_longitudinal_shift_in_cm⁻¹": 108}, "structure": {"cell": {"a": 5.948}, "sites": [["Ag", "4a", 0, 0, 0], ["Br", "4b", 0.5, 0.5, 0.5]], "relaxed_in": "revPBE", "starting_structure": "a measured one from the Crystallography Open Database"}, "notes_on_the_results": {"notes": ["Electronic permittivity ε∞, with the ions held: 5.54. Well below the gap and above the vibrations, the mean gives a refractive index of 2.353.", "Born charges in e, as means over directions: Ag +1.56, Br −1.56.", "Static permittivity, with the ions free and the cell held: 24.3. The ions' part comes from the vibration at 52 cm⁻¹, whose kinetic energy is 57% Br and 43% Ag.", "Optical vibrations at Γ, without the longitudinal shift, in cm⁻¹: 52* (×3). Those marked * are infrared-active. With the field that a long polar wave brings, the highest frequency in any direction is 108 cm⁻¹."]}, "run_times": {"this_calculation": ["Our DFT code, revPBE DFPT Γ-point phonons, permittivity and Born charges with their ground state (2 atoms, 7×7×7 k-mesh, 8×8×8 k-mesh for the field's response in a reduced basis): 13 s on 4 vCPUs (Intel Xeon)."]}}